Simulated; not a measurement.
{"formula": "RbK3Cd2Sn2", "space_group": "Pm", "property": "Bader charges", "method": {"name": "r²SCAN, with Bader's analysis of the density", "program": "our DFT code", "known_error": "In our tests on over 100 crystals, our DFT code's and VASP's mean charges of an element differed by 0.01 e in the median, and by about 0.3 e at most, in perchlorates, where our DFT code's match a calculation with all the electrons."}, "notes": ["A Bader charge is not an oxidation state: in a salt it's usually smaller, and in an alloy it also counts how the atoms share the space.", "Our own script averages the atoms' charges, and gives any maximum of the density on a bond between two like atoms of a non-metal or metalloid to those atoms.", "The values leave out spin–orbit coupling."], "caution": "The crystal's structure or ground state is in some doubt; see the notes after the results.", "structure": {"cell": {"a": 6.933, "b": 6.522, "c": 7.103, "beta": 104.15}, "sites": [["Rb", "1a", 0, 0, 0], ["K", "1a", 0.3454, 0, 0.6598], ["K", "1b", 0.0666, 0.5, 0.368], ["K", "1b", 0.7186, 0.5, 0.7049], ["Cd", "2c", 0.5357, 0.2501, 0.1828], ["Sn", "1a", 0.7879, 0, 0.451], ["Sn", "1b", 0.2774, 0.5, 0.9199]], "relaxed_in": "r²SCAN", "starting_structure": "a calculated one from the Open Quantum Materials Database"}, "values": {"mean_charges_e": {"Rb": 0.7, "K": 0.74, "Cd": -0.31, "Sn": -1.14}, "mean_basin_volumes_Å3": {"Rb": 33.2, "K": 26.8, "Cd": 40.7, "Sn": 58.2}}, "ground_state": {"method": "r²SCAN", "program": "our DFT code", "energy_above_hull_meV_per_atom": 3, "magnetic_order": "none"}, "notes_on_the_results": {"notes": ["The remaining notes are on the crystal's structure and ground state.", "In r²SCAN, a gap as narrow as this crystal's is often half the real one, or less."]}, "run_times": {"this_property": ["Our DFT code, r²SCAN single point with Bader charges (8 atoms, 126 k-points): 68 s on 4 vCPUs (Intel Xeon)."]}}